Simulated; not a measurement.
{"formula": "CaHfN2", "space_group": "R-3m", "property": "band gap under pressure", "method": {"name": "r²SCAN, from cells of slightly less and more volume with the shape and atoms relaxed, at 0 K", "program": "dft", "known_error": "In our tests of r²SCAN on nine mostly stiff crystals without moments, the gap's dE/d ln V was on average 1.0 eV from the measured one and its dE/dP 7 meV per GPa, though a soft crystal's error per GPa can be many times that."}, "notes": ["The slopes leave out spin–orbit coupling, which can change them."], "structure": {"cell": {"a": 3.279, "c": 16.746}, "sites": [["Ca", "3a", 0, 0, 0], ["Hf", "3b", 0, 0, 0.5], ["N", "6c", 0, 0, 0.2376]], "relaxed_in": "r²SCAN", "starting_structure": "a calculated one from the Materials Project"}, "values": {"gap_slope_with_pressure_meV_per_GPa": -10.5, "gap_slope_with_log_volume_eV": 1.91, "least_direct_gap_slope_with_log_volume_eV": 2.11, "hydrostatic_bulk_modulus_GPa": 181}, "ground_state": {"method": "r²SCAN", "program": "dft", "energy_above_hull_meV_per_atom": 0, "band_gap_eV": 0.87, "band_gap_with_spin_orbit_eV": 0.83, "magnetic_order": "none"}, "notes_on_the_results": {"notes": ["With 2% less and more volume (steps of 0.02 in ln V), and the shape and atoms relaxed, the pressure changes by +3.77 and −3.47 GPa, which is a bulk modulus of 181 GPa. Each 1% of volume changes a by 0.32% and c by 0.36%.", "The r²SCAN gap changes by −39 meV when squeezed and by +37 meV when stretched, so dE/d ln V is 1.91 eV and dE/dP is −10.5 meV per GPa.", "The least direct gap changes by −44 meV when squeezed and by +40 meV when stretched, so its dE/d ln V is 2.11 eV and its dE/dP is −11.7 meV per GPa.", "The remaining notes are on the crystal's structure and ground state.", "At its size, the gap in r²SCAN is typically 20 to 40% too narrow, by our tests, and can be under half the real one."]}, "run_times": {"this_property": ["r²SCAN relaxation in a fixed cell, 5 runs (4 atoms, 864 k-points): from 6 s (1 step) to 12 s (3 steps) on 4 vCPUs (AMD EPYC), summing to 46 s.", "r²SCAN single point with band energies, 3 runs (4 atoms, 500 k-points, bands at 59 k-points): 7 to 11 s each on 4 vCPUs (AMD EPYC), summing to 25 s.", "Together these used 4.7 vCPU-minutes."]}}